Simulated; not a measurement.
{"formula": "Ta2MoO6", "space_group": "P-31m", "property": "effective masses", "method": {"name": "r²SCAN+U without spin–orbit coupling or phonons, as the bare bands' conductivity masses, averaged over each edge's carriers at 300 K", "program": "The DFT code and BoltzTraP2 26.3.1", "known_error": "We have no test on magnets, whose masses depend strongly on the functional and the U."}, "notes": ["A carrier's mass is the harmonic mean over directions.", "The distance to the next band is the least at one k-point, among the states within 0.1 eV of the edge.", "The masses are averaged over magnetic domains.", "Spin–orbit coupling on its heavy atoms can change the masses markedly.", "The moments are held in their order, which a real crystal may have lost at 300 K. Another order, even of nearly the same energy, can halve or double a heavy mass.", "These masses can depend strongly on the U, and with the same U two codes differed by a quarter in one of our tests. Real carriers in such a crystal may hop as small polarons, which are left out.", "The remaining notes are on the crystal's structure and ground state.", "The gap in r²SCAN+U may be too narrow, but a U on Mo or W can also open a gap in a crystal that is really a metal.", "r²SCAN+U can choose the wrong magnetic order, or give one to a crystal that really has none."], "caution": "Some of these results are doubtful; see the notes after them.", "structure": {"cell": {"a": 5.174, "c": 4.626}, "sites": [["Ta", "2c", "1/3", "2/3", 0], ["Mo", "1b", 0, 0, 0.5], ["O", "6k", 0.3443, 0, 0.2362]], "relaxed_in": "r²SCAN+U (U = 2.7 eV on Mo)", "starting_structure": "a calculated one from the Alexandria database"}, "values": {"electron_mass_mₑ": 1.4, "electron_masses_by_direction_mₑ": {"in the ab plane": 1.3, "along c": 1.7}, "electron_density_of_states_mass_mₑ": 2.5, "effective_density_of_conduction_states_at_300_K_per_cm3": 9.7e+19, "distance_to_the_next_conduction_band_of_its_spin_eV": 0.49, "hole_mass_mₑ": 1.2, "hole_masses_by_direction_mₑ": {"in the ab plane": 1.2, "along c": 1.3}, "hole_density_of_states_mass_mₑ": 2.3, "effective_density_of_valence_states_at_300_K_per_cm3": 8.6e+19, "distance_to_the_next_valence_band_of_its_spin_eV": 2.03}, "ground_state": {"method": "r²SCAN+U", "program": "dft", "energy_above_hull_meV_per_atom": 143, "magnetic_order": "antiferromagnetic"}, "notes_on_the_results": {"notes": ["The gap of these bands, 0.25 eV, is well under HSE06's, 0.88, but HSE06 can overstate the gaps of such compounds, so either may be the nearer.", "The real crystal may be a metal, without these band edges.", "The magnetic cell is twice as large as the crystal's primitive cell. That folds the bands, so the next band can be the same one, brought from another wavevector.", "The remaining notes are on the crystal's structure and ground state.", "Another structure of this formula, one built by analogy with a form of CrTa₂O₆, in space group P4_2/mnm, lies 64 meV per atom below the crystal.", "The lowest calculated mixture of competing phases rests on the fitted energy of Mo, with which that metal's compounds are usually off by 0.1 eV for each of its atoms, and seldom by over 0.3. Alloys and other metal-rich compounds of Mo are left out in r²SCAN+U, and one of them might lower the mixture.", "In its magnetic order, a distortion strains the crystal by up to 1.6% and shifts atoms by up to 0.08 Å, which is averaged out in the structure that is given."]}, "run_times": {"this_property": ["r²SCAN+U single point with band energies, 5 runs (18 atoms, 168 k-points, spin-polarised): from 15 s (bands at 84 k-points) to 37 s (bands at 320 k-points) on 16 vCPUs (AMD EPYC), summing to 2.6 min.", "BoltzTraP2, band interpolation and Boltzmann transport (18 atoms, 6 bands, 599 irreducible k-points): 6 s on 4 vCPUs (Intel Xeon).", "Together these used 41 vCPU-minutes."]}}